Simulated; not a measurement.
{"formula": "V3OF11", "space_group": "P1", "property": "relaxed structure and formation energy", "method": {"name": "r²SCAN+U+rVV10 (U = 1 eV on V)", "program": "dft", "known_error": "On oxides and halides with a U in our tests, it missed measured formation enthalpies by 0.03 eV per atom and volumes by 2% on average; but in 131 F-rich crystals, r²SCAN+rVV10, mostly without a U, made every volume smaller than the measured one, by 6% on average. Its competing phases and elements may have used any of our builds. Put on one zero, their energies agreed within 0.13 meV per atom in nine of ten, but about one magnetic run in fifty ended in another state."}, "notes": ["DFT took every step of the relaxation. No distortion of lower symmetry was looked for, except any that an order of spins or orbitals brings, so the crystal may be unstable against one.", "The hull is built from a list of measured and predicted phases of these elements, in the same method. Most of those were relaxed by a learned potential and then loosely by DFT, which in a few left the potential's cell as it was.", "The energies of the metals with a U, and of O₂, F₂ and Cl₂, each have a shift that is fitted to measured formation enthalpies.", "In our tests on fluorides of Cr and Co, the method favoured the metal's higher valence by about 0.2 eV per metal atom, which bears on the energy above the hull.", "A label such as V1 counts that element's sites, in the structure's order.", "The formation energy is relative to V's fitted energy, O₂'s fitted energy and F₂'s fitted energy.", "In our tests on five chlorides and bromides, the gap in r²SCAN with a U was up to 1.5 eV too narrow. We have tested no fluoride, whose gap may be several eV too narrow.", "r²SCAN+U+rVV10 can choose the wrong magnetic order, or give one to a crystal that really has none.", "A U can give moments to a compound with one d electron that really has none, as it does the metal SrVO₃, and VO₂, whose ions really pair."], "caution": "Some of these results are doubtful; see the notes after them.", "values": {"formation_energy_eV_per_atom": -2.848, "energy_above_hull_meV_per_atom": 35, "band_gap_eV": 1.19, "gap_is_direct": false, "least_direct_gap_eV": 1.21, "density_g_per_cm3": 3.5, "volume_Å3_per_atom": 11.94, "magnetic_order": "ferromagnetic", "kind_of_order_is_decided_in_this_method": false, "net_moment_μB_per_formula_unit": 2.0, "dimensions_of_bonding": 2, "is_polar": true, "nearest_neighbours_Å": {"V–O": 1.6, "V–F": 1.71}, "neighbours": {"V1": "5 F at 1.71 to 1.99 Å and 1 O at 2.07 Å [VF₅O octahedron, uneven bonds, angles 78 to 107°]", "V2": "6 F at 1.72 to 2.07 Å [VF₆ octahedron, uneven bonds, angles 75 to 100°]", "V3": "1 O at 1.60 Å and 5 F (4 at 1.73 to 1.91 and 1 at 2.29 Å) [VOF₅ octahedron, uneven bonds, angles 77 to 103°]", "O": "2 V at 1.60 and 2.07 Å (172° apart)", "F1 and F2": "2 V at 1.87 to 1.97 Å (170° apart)", "F3, F5, F6, F8, F9 and F10": "1 V at 1.71 to 1.74 Å", "F4 and F11": "2 V at 1.87 to 2.07 Å (103 to 104° apart)", "F7": "2 V at 1.81 and 2.29 Å (172° apart)"}, "shortest_distances_of_other_pairs_Å": {"V–V": 3.09}, "lowest_mixture_of_other_formulas": [{"formula": "VF4", "space_group": "P2_1/c", "share_of_atoms": 0.667, "formation_energy_eV_per_atom": -2.982}, {"formula": "VOF3", "space_group": "P2_1/c", "share_of_atoms": 0.333, "formation_energy_eV_per_atom": -2.685, "structure_is_from": "the Materials Project"}], "energy_above_that_mixture_meV_per_atom": 35}, "structure": {"cell": {"a": 4.86, "b": 5.404, "c": 7.503, "alpha": 99.9, "beta": 111.97, "gamma": 91.61}, "sites": [["V", "1a", 0, 0, 0], ["V", "1a", 0.0472, 0.194, 0.6479], ["V", "1a", 0.5, 0.5625, 0.3033], ["O", "1a", 0.2978, 0.3128, 0.1614], ["F", "1a", -0.2108, 0.4089, 0.4809], ["F", "1a", 0.2769, 0.8055, 0.1664], ["F", "1a", 0.338, 0.6412, 0.4724], ["F", "1a", 0.2488, -0.0006, 0.8412], ["F", "1a", 0.2369, 0.4663, 0.8094], ["F", "1a", 0.264, 0.1435, 0.5076], ["F", "1a", 0.7834, 0.9245, 0.5003], ["F", "1a", 0.8197, 0.0938, 0.1528], ["F", "1a", 0.7515, 0.6126, 0.1946], ["F", "1a", 0.8011, 0.7283, 0.8447], ["F", "1a", 0.7984, 0.198, 0.8195]], "relaxed_in": "r²SCAN+U+rVV10 (U = 1 eV on V)", "before_relaxation": {"source": "a calculated one from the Materials Project", "space_group": "P1", "cell": {"a": 5.429, "b": 5.99, "c": 7.326, "alpha": 94.55, "beta": 99.25, "gamma": 97.52}, "sites": [["V", "1a", 0, 0, 0], ["V", "1a", 0.2299, 0.33, 0.7373], ["V", "1a", 0.5682, 0.1822, 0.3418], ["O", "1a", 0.2938, 0.1871, 0.2112], ["F", "1a", 0.0095, 0.1631, 0.5465], ["F", "1a", 0.0799, 0.7693, 0.1172], ["F", "1a", 0.1595, 0.5915, 0.657], ["F", "1a", 0.2538, 0.0149, 0.8478], ["F", "1a", 0.4861, 0.437, 0.9169], ["F", "1a", 0.4985, 0.2921, 0.5748], ["F", "1a", 0.5548, 0.907, 0.4119], ["F", "1a", 0.7405, 0.0652, 0.148], ["F", "1a", 0.7522, 0.4465, 0.3345], ["F", "1a", 0.7612, 0.8805, 0.8125], ["F", "1a", 0.9901, 0.3047, 0.912]]}}, "notes_on_the_results": {"notes": ["The crystal's relaxation moved far from the starting structure.", "Through its 1 O and 5 F, V1 shares an edge with 1 V, and corners with 2 V (V–O/F–V 170 to 172°). Through its 6 F, V2 shares an edge with 1 V, and corners with 2 V (V–F–V 170 to 172°). Through its 1 O and 5 F, V3 shares corners with 4 V (V–O/F–V 170 to 172°).", "The strongest bonds, judged by their lengths, form layers, and the shortest contact between those is F–F at 2.69 Å.", "Started from a learned potential's guess instead, DFT relaxes the crystal into another form, which isn't clearly lower.", "Another structure of this formula, one from the Materials Project in space group Pc, lies 33 meV per atom below the crystal. That structure has a formation energy of −2.881 eV per atom and 12.1 Å³ per atom, and is listed with 30 atoms in its primitive cell. On its own mesh of k-points, that structure's gap is 2.0 eV in r²SCAN+U+rVV10 (a full calculation may find another magnetic order, and a gap that differs by about 1 eV).", "The magnetic order is undecided, since the lowest states are too close to rank with confidence.", "Occupations of the d shells' natural orbitals, out of 1 for each spin, with U = 1 eV on V: V1, majority 0.97, 0.31, 0.28, 0.20 × 2 and minority 0.28, 0.25, 0.18, 0.17, 0.11; V2, majority 0.98, 0.32, 0.25, 0.22, 0.20 and minority 0.28, 0.23, 0.19, 0.17, 0.11; V3, majority 0.36, 0.33 × 2, 0.29, 0.23 and minority 0.35, 0.32, 0.29, 0.28, 0.22.", "The electrons with a U may settle in several states, and this is the lowest that a search found in this cell.", "The band gap is indirect, from the zone-boundary point k = (0.5, 0.5, −0.5) to the zone-boundary point k = (0, 0, 0.5). Both edges of the gap belong to the majority spin. The least direct gap within one spin lies at the zone-boundary point k = (0, 0, 0.5). Here k is in the reciprocal axes of the conventional cell."]}, "run_times": {"relaxation_and_ground_state": ["The learned potential PET-OMat, first guess at the structure, which DFT may not use (15 atoms): 11 s on 4 vCPUs (AMD EPYC).", "r²SCAN+U+rVV10 single point, 47 runs (spin-polarised): from 7 s (15 atoms, 48 k-points, light settings) to 2.6 min (30 atoms, 20 k-points, light settings) on 16 vCPUs, summing to 20 min.", "r²SCAN+U+rVV10 single point, 11 runs (15 atoms, light settings): from 15 s (32 k-points) to 43 s (36 k-points, spin-polarised) on 4 vCPUs (Intel Xeon), summing to 5.0 min.", "r²SCAN+U+rVV10 search for the lowest filling of the orbitals, 4 runs (15 atoms, spin-polarised, light settings): from 41 s (18 k-points) to 2.5 min (12 k-points) on 4 vCPUs (Intel Xeon), summing to 6.4 min.", "r²SCAN+U+rVV10 relaxation, 17 runs (spin-polarised): from 12 s (15 atoms, 36 k-points, 2 steps) to 6.7 min (60 atoms, 60 k-points, 3 steps) on 16 vCPUs, summing to 29 min.", "r²SCAN+U+rVV10 single point with band energies, 2 runs (15 atoms, 256 k-points, spin-polarised): 30 s (bands at 81 k-points) and 77 s (bands at 195 k-points) on 16 vCPUs (Intel Xeon).", "Together these used 14 vCPU-hours."]}}